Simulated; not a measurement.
{"formula": "In2SnI8", "space_group": "C2/m", "property": "orbital make-up of the electronic states", "method": {"name": "r²SCAN+rVV10, with Löwdin's projections of the states", "program": "our DFT code", "known_error": "In our tests on 61 crystals, our DFT code and VASP agreed within 0.05 eV on a centre and 1 point on a share nine times in ten, but another choice of orbitals often changes a share by 10 to 60% of itself, and typically moves a centre by 0.1 eV, or by 0.3 for an early metal's d and 0.7 for a metal's p."}, "notes": ["Our DFT code projects the states on free atoms' orbitals, made orthogonal by Löwdin's method, and our own script averages over energy, so counts and shares are approximate.", "A shell's centre is the mean energy of the middle 80% of its filled states, over all its element's atoms, and its marks are the means around their 10% and 90% points. Its count includes its share of the bonds, so a formally empty shell has one too.", "Energies are from the valence-band top, and states are counted down to −17 eV. A shell may have gaps between its marks, so its centre is a mean and needn't be a level. Weight in a distant band can pull a mark far out, and the centre too.", "The shares of the highest filled and the lowest empty state are means over any states that are degenerate with them. Those within 0.3 eV can differ, since a flatter band nearby can outweigh that state.", "The rest of the states lies in shells that aren't named, such as most elements' outer s, or in no orbital, as between the atoms.", "These states are calculated without spin–orbit coupling, which would split I 5p, In 5p and Sn 5p.", "The remaining notes are on the crystal's structure and ground state.", "The gap of a halide in r²SCAN+rVV10 is typically 25 to 35% too narrow, by our tests."], "caution": "The crystal's structure or ground state is in some doubt; see the notes after the results.", "structure": {"cell": {"a": 15.348, "b": 8.672, "c": 7.186, "beta": 92.52}, "sites": [["In", "4i", 0.1777, 0, 0.6152], ["Sn", "2a", 0, 0, 0], ["I", "4i", 0.1822, 0, 0.2332], ["I", "4i", 0.3433, 0, 0.7536], ["I", "8j", 0.0834, 0.2497, 0.7393]], "relaxed_in": "r²SCAN+rVV10", "starting_structure": "a calculated one, made by putting other elements into a structure from the Materials Project or the Crystallography Open Database and relaxing it with the learned potential PET-OMat"}, "values": {"filled_shells": {"In 5s": {"electrons_per_atom": 1.1, "centre_eV": -6.23, "lower_mark_eV": -12.6, "upper_mark_eV": -5.0}, "In 5p": {"electrons_per_atom": 1.6, "centre_eV": null, "lower_mark_eV": null, "upper_mark_eV": -2.1}, "Sn 5s": {"electrons_per_atom": 2.0, "centre_eV": -5.32, "lower_mark_eV": -7.4, "upper_mark_eV": -0.2}, "Sn 5p": {"electrons_per_atom": 1.7, "centre_eV": null, "lower_mark_eV": null, "upper_mark_eV": -1.8}, "I 5p": {"electrons_per_atom": 5.2, "centre_eV": -1.85, "lower_mark_eV": -3.8, "upper_mark_eV": -0.7}}, "shares_within_0.3_eV_of_the_valence_band_top_percent": {"I 5p": 78, "Sn 5s": 20, "In 5p": 1, "the rest": 1}, "shares_within_0.3_eV_of_the_conduction_band_bottom_percent": {"I 5p": 45, "In 5s": 43, "Sn 5p": 2, "In 5p": 1, "the rest": 9}, "shares_of_the_highest_filled_state_percent": {"I 5p": 79, "Sn 5s": 20, "the rest": 1}, "shares_of_the_lowest_empty_state_percent": {"I 5p": 45, "In 5s": 45, "In 5p": 1, "the rest": 9}}, "ground_state": {"method": "r²SCAN+rVV10", "program": "our DFT code", "energy_above_hull_meV_per_atom": 28, "magnetic_order": "none"}, "notes_on_the_results": {"notes": ["Part of In 5p lies far down, among the s bands, which pull its lower mark down to −12.2 eV, and can pull its centre too, which comes out at −5.26 eV, so neither is given as a value.", "Part of Sn 5p lies far down, among the s bands, which pull its lower mark down to −11.0 eV, and can pull its centre too, which comes out at −3.55 eV, so neither is given as a value.", "The remaining notes are on the crystal's structure and ground state.", "Another structure of this formula, one from Alexandria in space group C2/c, lies 10 meV per atom below the crystal."]}, "run_times": {"this_property": ["Our DFT code, r²SCAN+rVV10 single point with density of states (11 atoms, 4×4×4 k-mesh, 8×8×8 k-mesh for the density of states): 76 s on 16 vCPUs (Intel Xeon)."]}}